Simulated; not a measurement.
{"material": "amorphous Sb₅₇S₄₃", "nominal_atomic_percent": {"S": 43.0, "Sb": 57.0}, "how_its_cells_were_made": "A learned potential (a NEP) cooled 6 melts of about 100 atoms (starting temperature 1200 K) at 0.7 K/ps, under 0.3 GPa, and another, PET-MAD, annealed them. VASP, in r²SCAN+rVV10 without spin, then relaxed each glass's atoms and volume at 0 K. The melts were cooled under a load, which was chosen to bring six trial glasses near their measured densities. So fast a quench leaves more disorder than a real glass has, and the composition may really crystallise or unmix.", "cell": "Number 4 of 6. One cell's values scatter about the glass's.", "atoms_in_the_cell": {"S": 44, "Sb": 58}, "structure": {"method": "A learned potential's quench, last relaxed in r²SCAN+rVV10 by our DFT code.", "cubic_cell_side_angstrom": 14.305, "positions_angstrom": {"S": [[13.71, 11.34, 3.5], [12.12, 9.1, 0.66], [5.83, 11.81, 7.47], [2.35, 1.58, 2.76], [13.6, 4.1, 4.12], [13.75, 12.21, 14.12], [11.57, 8.61, 6.02], [0.23, 9.26, 12.13], [13.98, 7.82, 3.38], [6.37, 10.26, 4.45], [12.85, 11.74, 10.37], [9.49, 11.13, 3.28], [3.06, 7.14, 0.26], [6.97, 13.73, 10.49], [2.14, 5.22, 11.6], [0.79, 4.77, 1.08], [10.31, 0.27, 9.82], [3.17, 13.85, 12.12], [6.54, 7.75, 13.59], [11.19, 8.29, 11.11], [8.52, 8.46, 8.26], [11.75, 6.1, 8.51], [3.22, 2.61, 13.77], [9.89, 6.44, 13.96], [3.55, 4.1, 4.98], [10.29, 6.76, 3.07], [13.07, 5.73, 12.78], [4.56, 13.71, 0.97], [11.59, 3.49, 1.01], [7.15, 10.3, 10.93], [2.91, 9.62, 3.14], [1.01, 14.26, 7.82], [7.61, 3.78, 3.58], [12.46, 0.56, 12.74], [6.71, 11.02, 0.87], [9.56, 12.16, 12.52], [6.66, 2.16, 0.37], [5.77, 1.79, 5.84], [3.66, 10.4, 10.27], [7.83, 4.16, 12.1], [9.31, 14.2, 1.23], [6.17, 6.84, 2.84], [3.25, 10.51, 13.79], [10.37, 1.59, 3.75]], "Sb": [[8.3, 9.23, 0.25], [0.96, 10.21, 7.04], [2.41, 0.46, 0.4], [4.87, 12.34, 13.19], [2.7, 6.36, 4.44], [6.35, 1.75, 2.86], [11.97, 2.35, 7.33], [8.37, 4.0, 0.29], [7.86, 1.11, 6.85], [8.07, 6.95, 10.19], [1.0, 12.55, 11.55], [0.54, 6.41, 6.38], [3.94, 3.44, 2.62], [8.34, 6.86, 6.39], [3.46, 0.81, 6.48], [10.47, 1.68, 11.87], [10.61, 12.14, 1.26], [12.66, 13.45, 2.79], [6.05, 5.72, 0.66], [4.73, 2.44, 9.86], [9.34, 3.18, 5.25], [13.48, 7.91, 10.25], [12.42, 10.48, 12.81], [11.2, 6.17, 6.05], [0.03, 2.32, 5.68], [5.11, 4.76, 8.07], [0.16, 8.43, 1.0], [7.32, 12.37, 3.48], [8.76, 12.8, 6.05], [2.77, 7.59, 12.2], [8.21, 8.26, 3.07], [4.56, 9.16, 1.18], [8.0, 4.74, 8.29], [4.55, 13.54, 8.63], [1.25, 4.01, 7.72], [7.51, 1.73, 9.73], [2.28, 7.81, 8.27], [12.62, 14.17, 8.7], [8.35, 14.24, 13.25], [11.78, 8.88, 3.54], [12.71, 10.15, 8.51], [2.18, 12.02, 8.94], [12.07, 5.89, 0.82], [5.7, 9.8, 9.02], [8.85, 12.1, 10.18], [1.09, 11.21, 1.51], [11.24, 14.15, 5.24], [14.13, 0.9, 10.94], [4.41, 7.62, 6.42], [13.77, 2.85, 2.01], [3.01, 13.24, 4.35], [13.09, 4.15, 9.28], [4.03, 10.48, 5.22], [5.33, 4.29, 12.04], [10.84, 5.9, 11.76], [5.16, 6.65, 10.3], [1.03, 3.66, 13.18], [0.51, 12.97, 5.65]]}}, "density": {"method": "The volume that VASP's r²SCAN+rVV10 gave after the learned potential's quench.", "known_error": "It was about 4% under the measured density in 32 chalcogenide glasses and films.", "g_per_cm3": 4.81}, "thermal_conductivity": {"method": "Calculated by the harmonic theory of Allen and Feldman, in r²SCAN+rVV10 without spin, by our plane-wave PAW DFT code. That relaxed the cell's atoms again at its volume, to 0.003 eV/Å, and found its force constants by perturbation theory, at 300 eV and Γ. They were interpolated to 4×4×4 wavevectors, with the long-ranged forces of the Born charges. A mode's diffusivity sums its couplings to the others by the heat flux, and we gave that sum's delta function a Gaussian's standard deviation of 0.41 meV, which is four spacings of the lower half of the modes. The modes have Bose–Einstein statistics, and the structure is frozen at every temperature. Anharmonicity, the long free paths of sound waves, any electrons' heat and a film's interfaces are left out.", "known_error": "It usually reads low, and it failed its check on changes. For about 35 chalcogenide glasses and films at room temperature, it gave a median of about 0.75 of the measured value, and 0.6 to 1.15 for eight in ten. Most bulk selenides read about 0.7, as did Ge₂Sb₂Te₅, the best-measured film, while one laboratory's films and two Te-rich glasses mostly read high. It followed the changes among bulk Ge–Ga–Se glasses, but among like tellurides it did worse than assuming none. Other temperatures are unchecked, and many such glasses soften or crystallise below 600 K.", "at_300_k_w_per_m_k": 0.185, "along_x_y_and_z_at_300_k_w_per_m_k": [0.188, 0.177, 0.189], "by_temperature_w_per_m_k": {"100 K": 0.155, "150 K": 0.17, "200 K": 0.178, "250 K": 0.182, "300 K": 0.185, "400 K": 0.187, "500 K": 0.188, "600 K": 0.189}}, "dielectric_response": {"method": "Perturbation theory in r²SCAN+rVV10 by our DFT code, on one shifted k-point, with the ions' part from the harmonic modes at Γ. One soft mode can dominate that part in a cell.", "known_error": "These weren't checked against measurements, and defect levels in a quenched cell's gap can inflate them. In 99 chalcogenide cells the electronic constant was a median 6% above that of a method in VASP, and the static one 9%. In this cell, the program warned that the k-points may be too few for this response.", "electronic_dielectric_constant": 13.8, "static_dielectric_constant": 29.1, "mean_born_charges_e": {"S": -2.62, "Sb": 1.99}}, "run_times": ["r²SCAN+rVV10 relaxation, perturbation theory with a field and Allen–Feldman sums in our DFT code (102 atoms): 851 s on 16 vCPUs (AMD EPYC)."]}